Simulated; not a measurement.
{"formula": "BN", "space_group": "F-43m", "property": "a dopant's or impurity's charge states, levels and formation energy", "of": {"defect": "interstitial P"}, "series": ["Guests between the atoms in BN (F-43m)", "P between the atoms in different crystals"], "results": {"r²SCAN": {"method": {"name": "r²SCAN supercell at one k-point, searched from several starting structures in PBEsol, with more supplied afterwards, corrected for its size, and set against HSE06's band edges, with the energies of the states that are stable or nearly so from a larger supercell of 280 atoms", "program": "VASP 6.6.1 for the supercells and the alignment of the band edges, and our DFT code for the host's permittivities, gap in HSE06 and competing phases, with our own scripts for the search, the relaxations and the size correction", "known_error": "As it's run here, against 10 measured levels of interstitials (all in Si or Ge), this method was 0.08 eV off on average, or 7% of the gap (18% at worst), where guessing mid-gap is 27% off. Any that it didn't find in the gap (2) count as at its edge. That passed our mark. The tests of the method as it's run here weren't blind: the calculation, and our rules for which values count, were refined after results on those cases had been seen, though nothing was fitted to them. Formation energies were checked only for 8 interstitial 3d metals in Si, and were 0.43 eV (16%) from measured ones on average, and mostly too low.", "formation_energies": "They are VASP's, all lowered by 0.07 eV, which is our DFT code's difference from it on single points at a charge of +1, each with its own elements. That is because VASP's PAW files here are lighter."}, "values": {"host_band_gap_in_HSE06_eV": 5.79, "stable_charges": [5, 3, 1, 0, -1], "further_charges_may_be_stable": true, "transition_levels": [{"charges": "+5/+3", "above_valence_band_eV": 0.8, "below_conduction_band_eV": 4.99}, {"charges": "+3/+1", "above_valence_band_eV": 1.92, "below_conduction_band_eV": 3.87}, {"charges": "+1/0", "above_valence_band_eV": 3.24, "below_conduction_band_eV": 2.55}, {"charges": "0/-1", "above_valence_band_eV": 3.28, "below_conduction_band_eV": 2.51}], "formation_energy_with_fermi_level_at_valence_band_top_eV": {"+5": 6.4, "+3": 8.01, "+2": 10.32, "+1": 11.85, "0": 15.08, "-1": 18.36}, "formation_energy_with_fermi_level_in_mid_gap_eV": 14.74, "growth_for_these_energies": {"favours_the_defect": "most", "chemical_potentials_from_elements_at_0_K_eV": {"P": 0.0}, "in_equilibrium_with": ["elemental P"]}, "unpaired_electrons": {"+5": 0, "+3": 0, "+1": 0, "0": 1, "-1": 0}, "capture_of_a_carrier": {"charge_before": 0, "captures": "hole", "zero_phonon_line_eV": 3.24, "relaxation_energy_eV": 2.46, "mean_phonon_energy_meV": null, "huang_rhys_factor": null, "classical_barrier_to_nonradiative_capture_eV": null, "emission_peak_if_radiative_eV": null, "emission_width_at_300_K_eV": null}}, "bader_charges": {"method": "Bader's partition of r²SCAN's density in our DFT code, on VASP's structures and spins, in units of e. They are usually much smaller than formal charges.", "doubt": "For this defect, or for many in silicon, our DFT code warned of the partition, or left some electrons in basins without a nucleus. So all these charges may be far off.", "by_the_cell's_charge": {"+5": {"guest": 3.68, "nearest_neighbours": [{"element": "N", "count": 4, "mean_charge": -2.24, "in_the_perfect_crystal": -2.26}]}, "+3": {"guest": 3.2, "nearest_neighbours": [{"element": "B", "count": 1, "mean_charge": 1.24, "in_the_perfect_crystal": 2.26}, {"element": "N", "count": 4, "mean_charge": -2.25, "in_the_perfect_crystal": -2.26}]}, "+1": {"guest": 2.42, "nearest_neighbours": [{"element": "B", "count": 1, "mean_charge": 1.76, "in_the_perfect_crystal": 2.26}, {"element": "N", "count": 4, "mean_charge": -2.24, "in_the_perfect_crystal": -2.26}]}, "0": {"guest": -1.49, "nearest_neighbours": [{"element": "B", "count": 4, "mean_charge": 2.05, "in_the_perfect_crystal": 2.26}]}, "−1": {"guest": -1.28, "nearest_neighbours": [{"element": "B", "count": 4, "mean_charge": 1.99, "in_the_perfect_crystal": 2.26}]}}}, "second_code": {"method": "Our DFT code repeated the stable states in r²SCAN as single points on VASP's structures and spins, with its own PAW files and its own energies of the elements. It then searched each for a lower electronic state, with the spin free and the atoms held. The structures, the band edges, any change in a larger supercell and any hydrogen-like estimate are taken from the first calculation, so those aren't checked.", "levels_above_valence_band": {"(+5/+3)": {"VASP_eV": 0.8, "dft_eV": 0.82, "difference_as_percent_of_the_gap": 0.3}, "(+3/+1)": {"VASP_eV": 1.92, "dft_eV": 1.9, "difference_as_percent_of_the_gap": -0.2}, "(+1/0)": {"VASP_eV": 3.24, "dft_eV": 3.16, "difference_as_percent_of_the_gap": -1.3}, "(0/−1)": {"VASP_eV": 3.28, "dft_eV": 3.27, "difference_as_percent_of_the_gap": -0.2}}, "formation_energy_from_the_elements_in_mid_gap": {"VASP_eV": 14.81, "dft_eV": 14.74, "difference_as_percent": -0.5}, "search_by_charge": {"+5": "It found no state more than 0.05 eV lower.", "+3": "It found no state more than 0.05 eV lower.", "+1": "It found no state more than 0.05 eV lower.", "0": "It found no state more than 0.05 eV lower.", "−1": "It found no state more than 0.05 eV lower."}}, "g0w0": {"method": "Our DFT code ran G₀W₀ from r²SCAN, without spin–orbit coupling, on the host's own cell, with a k-mesh of 6×6×6, and on the defect's closed shells, with the supercell's 128 sites and one k-point. A closed shell's quasiparticle gives the level with the atoms held, and our own code corrects that for the cell's size, taking its charge as a point. VASP's energy of the relaxation that follows is added where an electron leaves, and subtracted where one arrives. A level that takes several electrons at once is the mean of its steps. These levels weren't converged in the cell's size or checked against measurements, and a d or f level can depend strongly on the functional from which G₀W₀ starts.", "host's_gap_eV": 6.64, "levels": {"(+3/+1)": {"r²SCAN's_level_as_percent_of_HSE06's_gap": 33, "G₀W₀'s_level_above_its_valence_band_eV": 2.2, "as_percent_of_its_gap": 33, "steps": [{"from_charge": 3, "to_charge": 2, "G₀W₀'s_level_with_the_atoms_held_eV": 4.99, "r²SCAN's_relaxation_energy_eV": 2.2, "change_in_a_larger_supercell_eV": -0.09}, {"from_charge": 1, "to_charge": 2, "G₀W₀'s_level_with_the_atoms_held_eV": 1.06, "r²SCAN's_relaxation_energy_eV": 0.71, "change_in_a_larger_supercell_eV": -0.08}]}, "(+1/0)": {"r²SCAN's_level_as_percent_of_HSE06's_gap": 56, "G₀W₀'s_level_above_its_valence_band_eV": 3.73, "as_percent_of_its_gap": 56, "steps": [{"from_charge": 1, "to_charge": 0, "G₀W₀'s_level_with_the_atoms_held_eV": 5.67, "r²SCAN's_relaxation_energy_eV": 1.76, "change_in_a_larger_supercell_eV": -0.19}]}, "(0/−1)": {"r²SCAN's_level_as_percent_of_HSE06's_gap": 57, "G₀W₀'s_level_above_its_valence_band_eV": 3.58, "as_percent_of_its_gap": 54, "steps": [{"from_charge": -1, "to_charge": 0, "G₀W₀'s_level_with_the_atoms_held_eV": 3.18, "r²SCAN's_relaxation_energy_eV": 0.53, "change_in_a_larger_supercell_eV": -0.12}]}}}}, "HSE06": {"method": {"name": "HSE06 supercell at one k-point, with the atoms relaxed from where r²SCAN left them after a search in PBEsol, and from the structures that were supplied afterwards, and corrected for its size, with r²SCAN's changes of energy in a larger supercell of 280 atoms", "program": "Our DFT code, after the semilocal runs in VASP 6.6.1, with our own scripts for the search, the relaxations and the size correction", "known_error": "As it's run here, against 9 measured levels of interstitials (all in Si or Ge), this method was 0.13 eV off on average, or 12% of the gap (28% at worst), where guessing mid-gap is 26% off. Any that it didn't find in the gap (2) count as at its edge. That missed our pass mark, since it lacked over a fifth of the levels. It gave no value for 1 more. The tests of the method as it's run here weren't blind: the calculation, and our rules for which values count, were refined after results on those cases had been seen, though nothing was fitted to them."}, "values": {"host_band_gap_eV": 5.79, "stable_charges": [5, 3, 1, 0, -1], "further_charges_may_be_stable": true, "transition_levels": [{"charges": "+5/+3", "above_valence_band_eV": 0.69, "below_conduction_band_eV": 5.1}, {"charges": "+3/+1", "above_valence_band_eV": 1.75, "below_conduction_band_eV": 4.04}, {"charges": "+1/0", "above_valence_band_eV": 3.03, "below_conduction_band_eV": 2.76}, {"charges": "0/-1", "above_valence_band_eV": 3.08, "below_conduction_band_eV": 2.71}], "capture_of_a_carrier": {"charge_before": 0, "captures": "hole", "zero_phonon_line_eV": 3.03, "relaxation_energy_eV": 2.63, "mean_phonon_energy_meV": null, "huang_rhys_factor": null, "classical_barrier_to_nonradiative_capture_eV": null, "emission_peak_if_radiative_eV": null, "emission_width_at_300_K_eV": null}}}, "DD-RSH-CAM": {"method": {"name": "DD-RSH-CAM supercell at one k-point, with the atoms relaxed from where r²SCAN left them after a search in PBEsol, and from the structures that were supplied afterwards, and corrected for its size, with r²SCAN's changes of energy in a larger supercell of 280 atoms", "program": "Our DFT code, after the semilocal runs in VASP 6.6.1, with our own scripts for the search, the relaxations and the size correction", "known_error": "As it's run here, against 9 measured levels of interstitials (all in Si or Ge), this method was 0.23 eV off on average, or 20% of the gap (54% at worst), and mostly too high, where guessing mid-gap is 26% off. Any that it didn't find in the gap (2) count as at its edge. That missed our pass mark, since it lacked over a fifth of the levels. It gave no value for 1 more. The tests of the method as it's run here weren't blind: the calculation, and our rules for which values count, were refined after results on those cases had been seen, though nothing was fitted to them."}, "values": {"host_band_gap_eV": 6.54, "stable_charges": [5, 3, 1, 0, -1], "further_charges_may_be_stable": true, "transition_levels": [{"charges": "+5/+3", "above_valence_band_eV": 1.22, "below_conduction_band_eV": 5.32}, {"charges": "+3/+1", "above_valence_band_eV": 2.24, "below_conduction_band_eV": 4.3}, {"charges": "+1/0", "above_valence_band_eV": 3.43, "below_conduction_band_eV": 3.12}, {"charges": "0/-1", "above_valence_band_eV": 3.6, "below_conduction_band_eV": 2.94}], "capture_of_a_carrier": {"charge_before": 0, "captures": "hole", "zero_phonon_line_eV": 3.43, "relaxation_energy_eV": 2.96, "mean_phonon_energy_meV": null, "huang_rhys_factor": null, "classical_barrier_to_nonradiative_capture_eV": null, "emission_peak_if_radiative_eV": null, "emission_width_at_300_K_eV": null}}}}, "agreement": "The functionals r²SCAN, HSE06 and DD-RSH-CAM agree that this defect can turn positive (a donor level) or negative (an acceptor level), and that it is stable at a charge of +5, +3, +1, 0 and −1. A level counts here however deep it is, and needn't dope the crystal. Further charges may be stable in each. Of the levels that can be compared, (+5/+3) differs most: r²SCAN, HSE06 and DD-RSH-CAM put it 14%, 12% and 19% of the way up their gaps, and differ by 7% of the gap. These results aren't independent: they share the structures that were supplied, the hybrids otherwise start from r²SCAN's structures and spins, or from each other's, and try no other charge, and r²SCAN takes HSE06's band edges.", "formation_energy_from_the_elements_in_mid_gap": {"about": "The guest comes from its element at 0 K, and any atom that it replaces returns to its own, so no compound limits their chemical potentials. The Fermi level is in the middle of HSE06's gap, and each method has its own lowest charge there. The elements have r²SCAN's structures and magnetic orders in each method, but for weak moments and moves worth under 0.05 eV, and any change that r²SCAN found in a larger supercell is added in each. Unless it's noted otherwise, the r²SCAN and rev-vdW-DF2 values are VASP's, shifted by our DFT code's difference from it on single points in r²SCAN. The HSE06 value comes from the same code and supercells as its levels, with no dispersion forces. The rev-vdW-DF2 value comes from single points in VASP on r²SCAN's structures and spins, at each charge within 0.5 eV of the lowest in r²SCAN. HSE06's and rev-vdW-DF2's formation energies haven't been checked against measurements.", "r²SCAN": {"program": "VASP, shifted towards our DFT code", "charge": 1, "energy_eV": 14.74}, "HSE06": {"program": "our DFT code", "charge": 1, "energy_eV": 14.44, "by_charge_with_fermi_level_at_valence_band_top_eV": {"+5": 6.66, "+3": 8.04, "+1": 11.55, "0": 14.58, "−1": 17.65}}, "rev-vdW-DF2": {"program": "VASP, shifted towards our DFT code", "charge": 1, "energy_eV": 14.6}, "agreement": {"on_the_sign": "they agree", "spread_eV": 0.3, "spread_as_percent_of_the_mean_size": 2}}, "explaining_quantities": {"about": "These are for the first supercell, and the charges that came out stable, except those whose energy is only an estimate. Each functional relaxes from the last one's structure, and stops once it's predicted to gain under 8 meV more (16 in r²SCAN, after its first step), so distances may be a few hundredths of an Å off its own minimum, or still the last one's. One k-point can split bonds that should be equal, by as much as 6% for a soft centre in a narrow gap, and so a splitting of that size doesn't show a real distortion. A guest's move off its site may be false too. Orbitals are Kohn–Sham ones at the supercell's one k-point, which misses the band edges, and count from that functional's own valence-band top with no correction for the cell's charge, so they aren't transition levels. The nearest atoms needn't all be bonded.", "host_band_edges_on_r²SCAN's_structure_with_the_mean_potentials_aligned": {"r²SCAN": {"valence_band_top_eV": 0.0, "conduction_band_bottom_eV": 4.98}, "HSE06": {"valence_band_top_eV": -0.7, "conduction_band_bottom_eV": 5.09}}, "host_static_permittivity_in_r²SCAN_principal_values": [6.9, 6.9, 6.9], "r²SCAN": {"moments_and_shares": "within VASP's atomic spheres", "by_charge": {"+5": {"nearest_atoms_Å": {"N": [1.61, 1.63, 1.63, 1.63]}, "largest_move_of_a_host_atom_Å": 3.17, "the_cell's_moment_μB": 0, "highest_filled_orbital": {"eV": -0.4, "percent_on_the_guest": 0}, "lowest_empty_orbital": {"eV": 4.6, "percent_on_the_guest": 12}}, "+3": {"nearest_atoms_Å": {"N": [1.66, 1.66, 1.66, 1.79], "B": [1.89]}, "largest_move_of_a_host_atom_Å": 2.19, "the_cell's_moment_μB": 0, "highest_filled_orbital": {"eV": -0.14, "percent_on_the_guest": 7}, "lowest_empty_orbital": {"eV": 4.95, "percent_on_the_guest": 6}}, "+1": {"nearest_atoms_Å": {"N": [1.67, 1.67, 1.74, 1.87], "B": [1.87]}, "largest_move_of_a_host_atom_Å": 2.26, "the_cell's_moment_μB": 0, "highest_filled_orbital": {"eV": 1.58, "percent_on_the_guest": 3}, "lowest_empty_orbital": {"eV": 4.58, "percent_on_the_guest": 1}}, "0": {"no_atom_moved_in_this_functional": true, "nearest_atoms_Å": {"B": [1.77, 1.78, 1.79, 1.8]}, "largest_move_of_a_host_atom_Å": 2.49, "the_cell's_moment_μB": 1, "moment_on_the_guest_μB": 0.0, "highest_filled_orbital": {"eV": 1.61, "percent_on_the_guest": 4}, "lowest_empty_orbital": {"eV": 2.43, "percent_on_the_guest": 0}}, "-1": {"nearest_atoms_Å": {"B": [1.78, 1.78, 1.79, 1.81]}, "largest_move_of_a_host_atom_Å": 2.47, "the_cell's_moment_μB": 0, "highest_filled_orbital": {"eV": 2.62, "percent_on_the_guest": 0}, "lowest_empty_orbital": {"eV": 5.81, "percent_on_the_guest": 0}}}}, "HSE06": {"moments_and_shares": "Hirshfeld's and Voronoi's, in our DFT code", "by_charge": {"+5": {"nearest_atoms_Å": {"N": [1.61, 1.64, 1.64, 1.64]}, "largest_move_of_a_host_atom_Å": 3.17, "the_cell's_moment_μB": 0, "highest_filled_orbital": {"eV": -0.41, "percent_on_the_guest": 0}, "lowest_empty_orbital": {"eV": 5.43, "percent_on_the_guest": 14}}, "+3": {"nearest_atoms_Å": {"N": [1.68, 1.68, 1.68, 1.79], "B": [1.91]}, "largest_move_of_a_host_atom_Å": 2.21, "the_cell's_moment_μB": 0, "highest_filled_orbital": {"eV": -0.07, "percent_on_the_guest": 13}, "lowest_empty_orbital": {"eV": 5.77, "percent_on_the_guest": 8}}, "+1": {"nearest_atoms_Å": {"N": [1.68, 1.68, 1.75, 1.87], "B": [1.89]}, "largest_move_of_a_host_atom_Å": 2.27, "the_cell's_moment_μB": 0, "highest_filled_orbital": {"eV": 1.56, "percent_on_the_guest": 4}, "lowest_empty_orbital": {"eV": 5.4, "percent_on_the_guest": 2}}, "0": {"nearest_atoms_Å": {"B": [1.78, 1.78, 1.8, 1.8]}, "largest_move_of_a_host_atom_Å": 2.5, "the_cell's_moment_μB": 1, "moment_on_the_guest_μB": 0.01, "highest_filled_orbital": {"eV": 1.55, "percent_on_the_guest": 6}, "lowest_empty_orbital": {"eV": 3.45, "percent_on_the_guest": 1}}, "-1": {"nearest_atoms_Å": {"B": [1.78, 1.78, 1.8, 1.81]}, "largest_move_of_a_host_atom_Å": 2.47, "the_cell's_moment_μB": 0, "highest_filled_orbital": {"eV": 2.52, "percent_on_the_guest": 0}, "lowest_empty_orbital": {"eV": 6.63, "percent_on_the_guest": 1}}}}, "DD-RSH-CAM": {"moments_and_shares": "Hirshfeld's and Voronoi's, in our DFT code", "by_charge": {"+5": {"nearest_atoms_Å": {"N": [1.61, 1.63, 1.64, 1.64]}, "largest_move_of_a_host_atom_Å": 3.17, "the_cell's_moment_μB": 0, "highest_filled_orbital": {"eV": -0.43, "percent_on_the_guest": 0}, "lowest_empty_orbital": {"eV": 6.25, "percent_on_the_guest": 13}}, "+3": {"nearest_atoms_Å": {"N": [1.68, 1.68, 1.68, 1.79], "B": [1.91]}, "largest_move_of_a_host_atom_Å": 2.21, "the_cell's_moment_μB": 0, "highest_filled_orbital": {"eV": 0.01, "percent_on_the_guest": 13}, "lowest_empty_orbital": {"eV": 6.58, "percent_on_the_guest": 7}}, "+1": {"nearest_atoms_Å": {"N": [1.68, 1.68, 1.74, 1.87], "B": [1.89]}, "largest_move_of_a_host_atom_Å": 2.27, "the_cell's_moment_μB": 0, "highest_filled_orbital": {"eV": 1.6, "percent_on_the_guest": 4}, "lowest_empty_orbital": {"eV": 6.24, "percent_on_the_guest": 2}}, "0": {"nearest_atoms_Å": {"B": [1.78, 1.79, 1.8, 1.8]}, "largest_move_of_a_host_atom_Å": 2.48, "the_cell's_moment_μB": 1, "moment_on_the_guest_μB": 0.0, "highest_filled_orbital": {"eV": 1.6, "percent_on_the_guest": 7}, "lowest_empty_orbital": {"eV": 4.53, "percent_on_the_guest": 0}}, "-1": {"nearest_atoms_Å": {"B": [1.78, 1.79, 1.8, 1.81]}, "largest_move_of_a_host_atom_Å": 2.47, "the_cell's_moment_μB": 0, "highest_filled_orbital": {"eV": 2.46, "percent_on_the_guest": 0}, "lowest_empty_orbital": {"eV": 7.41, "percent_on_the_guest": 1}}}}}, "structure": {"host": {"relaxed_in": "r²SCAN", "relaxed_by": "our DFT code", "cell": {"a": 3.61}, "sites": [["B", "4a", 0, 0, 0], ["N", "4c", 0.25, 0.25, 0.25]], "starting_structure": "a measured one from the Crystallography Open Database"}, "defect_in_r²SCAN": {"supercell_vectors_Å": [[-7.219, 0.0, 7.219], [0.0, 7.219, 7.219], [-7.219, 7.219, 0.0]], "the_16_nearest_atoms_from_the_guest_by_charge_Å": {"+5": [["N", -0.93, -0.92, 0.93], ["N", 0.94, 0.94, 0.94], ["N", 0.94, -0.94, -0.94], ["N", -0.94, 0.95, -0.94], ["B", -1.85, -1.84, -0.04], ["B", 0.04, -1.84, 1.85], ["B", 1.84, 1.85, 0.11], ["B", 1.85, -0.11, -1.85], ["B", -1.85, 0.04, 1.85], ["B", -0.11, 1.85, -1.84], ["B", -0.03, -1.86, -1.87], ["B", -1.86, -0.02, -1.86], ["B", 1.87, -1.86, 0.03], ["B", 1.87, -0.02, 1.86], ["B", -0.03, 1.87, 1.87], ["B", -1.87, 1.87, 0.03]], "+3": [["N", -0.79, -0.79, 1.23], ["N", 1.23, -0.79, -0.79], ["N", -0.79, 1.23, -0.79], ["N", 1.04, 1.03, 1.03], ["B", -1.09, -1.1, -1.09], ["B", -1.7, -1.68, 0.4], ["B", -1.69, 0.39, -1.7], ["B", 0.4, -1.71, -1.69], ["B", -1.67, 2.06, 0.2], ["B", -1.67, 0.2, 2.06], ["B", 0.2, 2.06, -1.67], ["B", 0.2, -1.68, 2.06], ["B", 2.06, 0.2, -1.67], ["B", 2.06, -1.67, 0.2], ["N", -2.55, -0.76, -0.75], ["N", -0.75, -0.75, -2.55]], "+1": [["N", 1.25, -0.7, -0.86], ["N", -0.7, 1.25, -0.86], ["N", -0.66, -0.65, 1.48], ["B", -1.27, -1.27, -0.54], ["N", 1.11, 1.11, 1.01], ["B", -1.57, -1.58, 0.84], ["B", -1.6, 0.31, -1.82], ["B", 0.32, -1.6, -1.82], ["B", -1.57, 2.1, 0.13], ["B", 2.1, -1.58, 0.13], ["B", -1.59, 0.32, 2.11], ["B", 0.31, -1.59, 2.11], ["B", 2.1, 0.27, -1.7], ["B", 0.27, 2.1, -1.7], ["N", -2.51, -0.56, -0.98], ["N", -0.55, -2.51, -0.99]], "0": [["B", 1.08, -0.95, 1.04], ["B", -0.97, 1.07, 1.03], ["B", -0.85, -0.91, -1.28], ["B", 1.06, 1.07, -0.98], ["N", -1.65, -1.61, 0.61], ["N", 1.91, -1.76, 0.01], ["N", -1.77, -1.79, -0.65], ["N", -1.78, 1.91, 0.01], ["N", -1.77, 0.11, -1.93], ["N", 0.06, 1.91, 1.83], ["N", 1.9, 0.08, -1.83], ["N", 0.07, 1.91, -1.83], ["N", 1.91, 0.08, 1.84], ["N", 0.15, -1.77, 1.97], ["N", 0.14, -1.78, -1.96], ["N", -1.79, 0.15, 1.96]], "-1": [["B", 1.09, -0.94, 1.04], ["B", -0.94, 1.1, 1.04], ["B", -0.89, -0.88, -1.28], ["B", 1.08, 1.08, -0.97], ["N", -1.59, -1.58, 0.65], ["N", -1.76, -1.76, -0.64], ["N", 1.94, -1.74, 0.01], ["N", -1.75, 1.94, 0.01], ["N", 0.16, -1.74, -1.96], ["N", -1.75, 0.16, -1.96], ["N", 0.19, -1.75, 1.98], ["N", -1.76, 0.19, 1.98], ["N", 1.93, 0.1, -1.83], ["N", 1.93, 0.1, 1.84], ["N", 0.1, 1.93, -1.83], ["N", 0.1, 1.93, 1.84]]}}}, "notes": {"on all the methods": ["Charges from +5 to −3 were calculated, in a supercell of 128 atoms whose images lie 10.2 Å apart. There, at one mean-value k-point, away from Γ, VASP relaxed 91 defect structures with PBEsol, and then, with r²SCAN, the best at each charge that the defect held. A relaxation stops, often at its first step in the second functional, once it is predicted to gain under 4 meV more in the first or 8 meV in the second (16 after its first step), and that gain is counted. One that runs out of steps may have up to 50 meV left. The size correction (after Kumagai and Oba) uses a static permittivity of 6.9. Of the structures in PBEsol, 48 began from random places, at charges of +3, +2, +1 and −1. Where PBEsol left other forms near the best there, the lowest few were relaxed in r²SCAN too. Last, five in PBEsol began from the best structure of a nearby charge. That stage, with its finds carried to nearby charges, lowered the first supercell's own state by 0.10 eV at −1. After all that, four more structures were supplied, since other runs of ours suggested a lower state or a further stable charge. At 0 and −1 there were two that we had reached by relaxations, at this charge or others, from a structure that a separate search of ours by DFT had found for the same defect in another supercell. At +5 and +4 there were two that we had reached by relaxations, at this charge or others, from a starting structure with the guest in a host atom's place and that atom beside it. Each was relaxed in r²SCAN in the first supercell and, if it was sound there, in the larger one, which decides. That lowered r²SCAN's own state by 3.41 eV at 0 and 3.77 eV at −1. At +5 and +4 it gave the only state that the defect holds by itself in r²SCAN. This study's search in PBEsol hadn't reached +5 and +4. Each form that we had reached so was also tried in PBEsol at any nearby charge where it seemed promising, and only the best were supplied.", "But for what was supplied, only its likeliest places and some random ones were calculated, so a lower one may have been missed.", "A guest that takes a host atom's site, and leaves that atom between the others, can count as this defect too, but the search often misses such forms. The values aren't compared with those of the two as separate defects, which may cost less.", "At a charge of +5 and +1 it has in effect taken one B's site in the first supercell, so the atom without a site is the host's.", "At a charge of 0 and −1 it has in effect taken one N's site in the first supercell, so the atom without a site is the host's.", "At a charge of +3 it has pushed one B so far that it may have taken that atom's site, and left that atom as the interstitial. The two may then cost less apart.", "At a charge of 0 and −1 the larger supercell changed the energy by far more than is usual, so the two cells may have relaxed to different structures, and the energies and levels there are less sure.", "Only the nearest neighbours are listed, so longer bonds may be left out.", "Every value leaves out spin–orbit coupling, which in r²SCAN hardly changes the host's gap.", "The host was relaxed with its symmetry kept. On a coarser k-mesh that both codes took, VASP's gap with the supercell's PAW files differs from our DFT code's in HSE06 by −0.008 eV (−0.1%), and in DD-RSH-CAM by −0.005 eV (−0.1%).", "DD-RSH-CAM's share of exact exchange comes from the electronic permittivity in r²SCAN, and wasn't made self-consistent. Fitted to the screening in the random-phase approximation on r²SCAN's bands, its inverse range is 1.65 Å⁻¹.", "The search can still miss a lower structure. In 91 settled defects of a random sample, twelve further random starting structures at each charge that they held lowered the least energy at some Fermi level by over 0.1 eV in 11, in r²SCAN's first supercell. The median of those falls was 0.4 eV (17% of the gap), and the largest 1.9 eV. Counting unstable charges too, 27 of 424 states fell by over 0.1 eV. This record's values include no such further random structures.", "At a charge of −1, the stage with random starts replaced the search's earlier state, for a gain of under 0.5 eV. That earlier state didn't go on to any larger supercell or hybrid, where it could be the lower. ", "To scale any error here, 0.1 eV is 1.7% of this crystal's gap in HSE06. The tests and other runs of ours that the methods' notes cite mostly used earlier builds of the programs."], "on r²SCAN": ["Aligned by the mean electrostatic potential, HSE06's valence-band top lies 0.70 eV below r²SCAN's, and its conduction-band bottom 0.11 eV above r²SCAN's, whose gap is 4.98 eV with the supercell's settings. Unless it is said below, a deep level stays put while those edges move, so its depth changes by that edge's shift.", "With r²SCAN, VASP also relaxed the states that are stable or nearly so in a larger supercell, of 280 atoms whose images lie 13.0 Å apart, and corrected them likewise. That changed their energies by −0.07 eV at +5, −0.14 eV at +4, −0.13 eV at +3, −0.22 eV at +2, −0.30 eV at +1, −0.49 eV at 0, −0.38 eV at 0 with the electron trapped and −0.61 eV at −1. The results include those changes, while the structures and the relaxation that follows a capture are the first cell's. Any other charge takes the change of the nearest one that was repeated without a trapped carrier. Counting from the valence-band top, the first cell alone gave (+5/+3) at 0.84 eV; (+3/+1) at 2.00 eV; (+1/−1) at 3.41 eV. A still larger cell might move (+1/0), (0/−1) and the formation energy by up to as much again, either way.", "The level (+5/+3) takes more than one electron at once (negative U), and there the charge +4 lies 1.00 eV higher. The level (+3/+1) takes more than one electron at once (negative U), and there the charge +2 lies 0.40 eV higher.", "At a charge of −1, it has 4 B at 1.78 to 1.81 Å, and one N atom has moved 2.5 Å away from it, and two N have formed a bond of 1.31 Å. At a charge of 0, with one unpaired electron and 51% of the atoms' spin on one N, it has 4 B at 1.78 Å, and one N atom has moved 2.5 Å away from it, and two N have formed a bond of 1.28 Å. At a charge of +1, it has 4 N at 1.67 to 1.87 Å and 1 B at 1.87 Å, and one B atom has moved 2.3 Å away from it. At a charge of +3, it has 4 N at 1.66 to 1.79 Å and 1 B at 1.89 Å, and one B atom has moved 2.2 Å away from it. At a charge of +5, it has 4 N at 1.61 to 1.63 Å, and one B atom has moved 3.2 Å away from it.", "At a charge of 0 the defect can capture a hole from the valence-band top, which frees 3.24 eV. The atoms then rearrange, by 14.5 amu^½ Å in mass-weighted distance, and give 2.46 eV to phonons, so the emission peaks at 0.78 eV. Of that relaxation, 0.12 eV is the correction for the cell's size, mostly for the ions' polarisation beyond it. The motion and its forces are only those within the cell. An atom moves by 1.5 Å or more, even to the nearest copy of the final structure. Any error in HSE06's gap passes into these energies. So this capture's relaxation may include a step from one well to another, which one pair of parabolas doesn't describe, and no phonon energy, Huang–Rhys factor, barrier or width is given. By these energies so much of what the capture frees goes to phonons that it would hardly give light, so its peak is only for information. In our tests of an earlier version of this method in GaN, emission peaks were 0.15 to 0.9 eV too low, or 4 to 26% of its gap.", "At a charge of +5 the correction for the cell's size is 8.1 eV. It takes the charge as a point, and hasn't been tested here at so high a charge, so what rests on that state is less sure than usual. The study stops at a charge of +5, though the defect may have more electrons to lose. So a level may be missing, and the formation energy too high where the Fermi level is low.", "With the Fermi level at the valence-band top, the formation energy is 8.21 eV at a charge of +4 and 37.71 eV at −3. By these runs those charges are never stable, and in a larger cell the defect may not keep −3.", "The size correction reaches 8.1 eV in the first supercell, so the energy at a charge of +5, +3 and +2 is less sure. The charge 0 is stable by only 0.02 eV, which is within this method's error, so it may not be stable at all. HSE06 often makes so wide a gap too narrow, by a few tenths of an eV or, in the widest, by over 2 eV, so levels may lie further from one edge or both than is given, and one just inside the true gap may be missed. The edges' error also passes into the formation energies of charged states, and of those with a shallow or localised carrier.", "The chemical potentials rest on energies at 0 K in r²SCAN, by our DFT code, of the elements, the host and any competing phases, each relaxed within its symmetry and searched for lower magnetic states in small cells. Those phases were picked from lists of known and predicted crystals by earlier calculations and learned potentials' estimates, so one may have been missed. Unmeasured cells that seem to be only the host with a little of the guest weren't counted."], "on HSE06": ["Our DFT code then relaxed the perfect cell and eleven of the defect's structures in HSE06, on the same lattice. The perfect cell's atoms hardly moved. The valence-band top is the perfect cell's highest level, moved by HSE06's step from its k-point to the true top, and the gap of 5.8 eV is HSE06's by our DFT code.", "At each structure's end our DFT code searched for a lower electronic state, with the net spin free. The atoms were held in that search, so it can miss a state that is lower only once they have moved. For the states that count it found none more than 0.03 eV lower.", "Last, this hybrid relaxed the defect straight from each supplied structure. At +5, +4, 0 and −1 that gave the state that counts, whose gain on relaxing is from there.", "With r²SCAN, VASP also relaxed the states that are stable or nearly so in a larger supercell, of 280 atoms whose images lie 13.0 Å apart, and corrected them likewise. That changed their energies by −0.07 eV at +5, −0.14 eV at +4, −0.13 eV at +3, −0.22 eV at +2, −0.30 eV at +1, −0.49 eV at 0 and −0.61 eV at −1. HSE06 wasn't run in that cell, and its energies at those charges are given the same changes. A still larger cell might move a level by up to as much again, either way. Any other charge takes the change of the nearest one that was repeated without a trapped carrier. Where its own electron is spread and not trapped, that state takes the change of the one without it.", "As the Fermi level rises through the gap, the defect's charge goes from +5 to +3, then +1, then 0, then −1. (+5/+3) lies 0.69 eV above the valence-band top and 5.10 eV below the conduction-band bottom. It takes more than one electron at once (negative U), and there the charge +4 lies 1.17 eV higher. (+3/+1) lies 1.75 eV above the valence-band top and 4.04 eV below the conduction-band bottom. It takes more than one electron at once (negative U), and there the charge +2 lies 0.47 eV higher. (+1/0) lies 3.03 eV above the valence-band top and 2.76 eV below the conduction-band bottom. (0/−1) lies 3.08 eV above the valence-band top and 2.71 eV below the conduction-band bottom.", "Counting from the valence-band top, the study from r²SCAN's energies, in the same gap, has (+5/+3) at 0.80 eV; (+3/+1) at 1.92 eV; (+1/0) at 3.24 eV; (0/−1) at 3.28 eV.", "At a charge of −1, it has 4 B at 1.78 to 1.81 Å, and one N atom has moved 2.5 Å away from it, and two N have formed a bond of 1.31 Å. At a charge of 0, with one unpaired electron and 65% of the atoms' spin on two N, it has 4 B at 1.79 Å, and one N atom has moved 2.5 Å away from it, and two N have formed a bond of 1.27 Å. At a charge of +1, it has 4 N at 1.68 to 1.87 Å and 1 B at 1.89 Å, and one B atom has moved 2.3 Å away from it. At a charge of +3, it has 4 N at 1.68 to 1.79 Å and 1 B at 1.91 Å, and one B atom has moved 2.2 Å away from it. At a charge of +5, it has 4 N at 1.61 to 1.64 Å, and one B atom has moved 3.2 Å away from it.", "The defect's own relaxation in HSE06 gained 0.01 eV at +5, 0.01 eV at +4, 0.03 eV at +3, 0.03 eV at +2, 0.02 eV at +1, 0.01 eV at 0, 0.01 eV at −1 and 0.02 eV at −3.", "At a charge of 0 the defect can capture a hole from the valence-band top, which frees 3.03 eV. The atoms then rearrange, by 14.5 amu^½ Å in mass-weighted distance, and give 2.63 eV to phonons, so the emission peaks at 0.40 eV. Of that relaxation, 0.13 eV is the correction for the cell's size, mostly for the ions' polarisation beyond it. The motion and its forces are only those within the cell. An atom moves by 1.5 Å or more, even to the nearest copy of the final structure. Any error in HSE06's gap passes into these energies. So this capture's relaxation may include a step from one well to another, which one pair of parabolas doesn't describe, and no phonon energy, Huang–Rhys factor, barrier or width is given. By these energies so much of what the capture frees goes to phonons that it would hardly give light, so its peak is only for information. This hybrid's light, as it's calculated here, wasn't checked against measurement.", "At a charge of +5 the correction for the cell's size is 6.6 eV. It takes the charge as a point, and hasn't been tested here at so high a charge, so what rests on that state is less sure than usual. The study stops at a charge of +5, though the defect may have more electrons to lose. So a level may be missing where the Fermi level is low.", "The charge 0 is stable by only 0.03 eV, which is within this method's error, so it may not be stable at all. HSE06 often makes so wide a gap too narrow, by a few tenths of an eV or, in the widest, by over 2 eV, so levels may lie further from one edge or both than is given, and one just inside the true gap may be missed.", "The search can miss holes that are trapped on separate anions, and the hybrid was given a further start for them only where its notes say so, on one choice of atoms. So a state with several holes may lie lower than any here, by some tenths of an eV or more, which would move or add levels on the valence band's side."], "on DD-RSH-CAM": ["Our DFT code then relaxed the perfect cell and eleven of the defect's structures in DD-RSH-CAM, on the same lattice. The perfect cell's atoms hardly moved. The valence-band top is the perfect cell's highest level, moved by DD-RSH-CAM's step from its k-point to the true top, and the gap of 6.5 eV is DD-RSH-CAM's by our DFT code. DD-RSH-CAM's share of exact exchange falls from 100% at short range to 22% at long range, which is the inverse of the crystal's electronic permittivity, and is half way between at 0.3 Å.", "At each structure's end our DFT code searched for a lower electronic state, with the net spin free. The atoms were held in that search, so it can miss a state that is lower only once they have moved. For the states that count it found none more than 0.03 eV lower.", "Last, this hybrid relaxed the defect straight from each supplied structure. At +5, +4, 0 and −1 that gave the state that counts, whose gain on relaxing is from there.", "With r²SCAN, VASP also relaxed the states that are stable or nearly so in a larger supercell, of 280 atoms whose images lie 13.0 Å apart, and corrected them likewise. That changed their energies by −0.07 eV at +5, −0.14 eV at +4, −0.13 eV at +3, −0.22 eV at +2, −0.30 eV at +1, −0.49 eV at 0 and −0.61 eV at −1. DD-RSH-CAM wasn't run in that cell, and its energies at those charges are given the same changes. A still larger cell might move a level by up to as much again, either way. Any other charge takes the change of the nearest one that was repeated without a trapped carrier. Where its own electron is spread and not trapped, that state takes the change of the one without it.", "As the Fermi level rises through the gap, the defect's charge goes from +5 to +3, then +1, then 0, then −1. (+5/+3) lies 1.22 eV above the valence-band top and 5.32 eV below the conduction-band bottom. It takes more than one electron at once (negative U), and there the charge +4 lies 1.16 eV higher. (+3/+1) lies 2.24 eV above the valence-band top and 4.30 eV below the conduction-band bottom. It takes more than one electron at once (negative U), and there the charge +2 lies 0.49 eV higher. (+1/0) lies 3.43 eV above the valence-band top and 3.12 eV below the conduction-band bottom. (0/−1) lies 3.60 eV above the valence-band top and 2.94 eV below the conduction-band bottom.", "Counting from the valence-band top, the study from r²SCAN's energies, in HSE06's gap of 5.8 eV, has (+5/+3) at 0.80 eV; (+3/+1) at 1.92 eV; (+1/0) at 3.24 eV; (0/−1) at 3.28 eV. That puts (+5/+3) 4.99 eV, (+3/+1) 3.87 eV, (+1/0) 2.55 eV and (0/−1) 2.51 eV below HSE06's conduction-band bottom.", "At a charge of −1, it has 4 B at 1.78 to 1.81 Å, and one N atom has moved 2.5 Å away from it, and two N have formed a bond of 1.30 Å. At a charge of 0, with one unpaired electron and 56% of the atoms' spin on one N, it has 4 B at 1.79 Å, and one N atom has moved 2.5 Å away from it, and two N have formed a bond of 1.26 Å. At a charge of +1, it has 4 N at 1.68 to 1.87 Å and 1 B at 1.89 Å, and one B atom has moved 2.3 Å away from it. At a charge of +3, it has 4 N at 1.68 to 1.79 Å and 1 B at 1.91 Å, and one B atom has moved 2.2 Å away from it. At a charge of +5, it has 4 N at 1.61 to 1.64 Å, and one B atom has moved 3.2 Å away from it.", "The defect's own relaxation in DD-RSH-CAM gained 0.01 eV at +5, 0.01 eV at +4, 0.02 eV at +3, 0.03 eV at +2, 0.02 eV at +1, 0.04 eV at 0, 0.02 eV at −1 and 0.03 eV at −3.", "At a charge of 0 the defect can capture a hole from the valence-band top, which frees 3.43 eV. The atoms then rearrange, by 14.4 amu^½ Å in mass-weighted distance, and give 2.96 eV to phonons, so the emission peaks at 0.47 eV. Of that relaxation, 0.13 eV is the correction for the cell's size, mostly for the ions' polarisation beyond it. The motion and its forces are only those within the cell. An atom moves by 1.5 Å or more, even to the nearest copy of the final structure. Any error in DD-RSH-CAM's gap passes into these energies. So this capture's relaxation may include a step from one well to another, which one pair of parabolas doesn't describe, and no phonon energy, Huang–Rhys factor, barrier or width is given. By these energies so much of what the capture frees goes to phonons that it would hardly give light, so its peak is only for information. This hybrid's light, as it's calculated here, wasn't checked against measurement.", "At a charge of +5 the correction for the cell's size is 6.6 eV. It takes the charge as a point, and hasn't been tested here at so high a charge, so what rests on that state is less sure than usual. The study stops at a charge of +5, though the defect may have more electrons to lose. So a level may be missing where the Fermi level is low.", "The charge 0 is stable by only 0.08 eV, which is within this method's error, so it may not be stable at all.", "The search can miss holes that are trapped on separate anions, and the hybrid was given a further start for them only where its notes say so, on one choice of atoms. So a state with several holes may lie lower than any here, by some tenths of an eV or more, which would move or add levels on the valence band's side."]}, "run_times": ["HSE06 single point, with a search for lower states, in our DFT code (128 atoms): 215 s on 8 vCPUs (AMD EPYC).", "HSE06 relaxation, with a search for lower states, in our DFT code, 8 runs (128 to 129 atoms): 81 to 770 s each on 8 vCPUs (AMD EPYC, Intel Xeon).", "HSE06 band edges of the host in our DFT code (2 atoms): 5 s on 16 vCPUs (AMD EPYC).", "DD-RSH-CAM single point, with a search for lower states, in our DFT code (128 atoms): 271 s on 8 vCPUs (AMD EPYC).", "DD-RSH-CAM relaxation, with a search for lower states, in our DFT code, 8 runs (128 to 129 atoms): 178 to 1,161 s each on 8 vCPUs (AMD EPYC, Intel Xeon).", "DD-RSH-CAM band edges of the host in our DFT code (2 atoms): 8 s on 16 vCPUs (AMD EPYC).", "HSE06 relaxation, with a search for lower states, in our DFT code, 5 runs (129 atoms): 14 to 22 s each on one H100.", "HSE06 single point, with a search for lower states, in our DFT code (129 atoms): 10 s on one H100.", "DD-RSH-CAM relaxation, with a search for lower states, in our DFT code, 5 runs (129 atoms): 20 to 36 s each on one H100.", "DD-RSH-CAM single point, with a search for lower states, in our DFT code (129 atoms): 15 s on one H100.", "HSE06 single point of a reference in our DFT code (4 atoms): 54 s on 8 vCPUs (Intel Xeon).", "r²SCAN single point, with a search for lower states, in our DFT code, 6 runs (128 to 129 atoms): 38 to 166 s each on 8 vCPUs (AMD EPYC, AMD EPYC 9755, Intel Xeon).", "r²SCAN single point of a reference in our DFT code (4 atoms): 4 s on 8 vCPUs (AMD EPYC).", "G₀W₀ of the host in our DFT code (2 atoms): 7 s on 16 vCPUs (AMD EPYC).", "G₀W₀ of a doped supercell in our DFT code, 3 runs (129 atoms): 61 to 111 s each on 16 vCPUs (Intel Xeon, Intel Xeon 6975P-C)."]}